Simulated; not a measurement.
{"formula": "Zr5Sb3As", "space_group": "P6_3/mcm", "property": "phonon-limited electrical resistivity", "method": {"name": "Harmonic phonons and their coupling to the electrons by linear response in PBEsol, with spin–orbit coupling, and then the Boltzmann equation, whose result our own script scales to the converged plasma energy", "program": "dft", "known_error": "In our tests on 16 heavy metals it gave 0.6 to 1.3 times the measured resistivities, and typically 0.85 times."}, "notes": ["The mesh of phonons stands for a supercell 12 Å wide. The electrons' smearing of 0.4 eV, with which the phonons were calculated, can hide a weak charge-density wave. For the sums over the Fermi surface, the phonons and their coupling were interpolated onto a much denser mesh.", "The resistivity that is given without an axis is the inverse of the conductivity's mean over directions, the mean free path is a mean too, and the plasma energy a root mean square.", "In our tests on 19 superconductors, which were without spin–orbit coupling, λ in PBEsol missed the value inferred from experiment by a factor of 1.4 on average.", "It's in PBEsol since we don't run r²SCAN's linear response with spin–orbit coupling."], "caution": "Some of these results are doubtful; see the notes after them.", "values": {"resistivity_300K_microohm_cm": 67, "resistivity_by_axis_300K_microohm_cm": {"a": 89, "c": 45}, "resistivity_rise_300K_percent_per_K": 0.36, "resistivity_77K_microohm_cm": 11, "resistivity_of_8nm_wire_along_best_of_three_axes_300K_microohm_cm": 58, "current_weighted_mean_free_path_300K_nm": 3.2, "drude_lifetime_300K_fs": 7.9, "electronic_thermal_conductivity_by_wiedemann_franz_300K_W_per_m_K": 11, "plasma_energy_eV": 3.0, "plasma_energy_by_axis_eV": {"a": 2.7, "c": 3.7}, "root_mean_square_fermi_speed_1e6_m_per_s": 0.33, "states_of_both_spins_at_fermi_level_per_eV_per_atom": 0.65, "electron_phonon_coupling_lambda": 0.56, "transport_electron_phonon_coupling": 0.56, "phonon_energy_below_which_half_of_the_transport_coupling_lies_meV": 16, "phonon_energy_below_which_half_of_the_resistivity_at_77K_lies_meV": 14}, "structure": {"cell": {"a": 8.629, "c": 5.95}, "sites": [["Zr", "4d", "1/3", "2/3", 0], ["Zr", "6g", 0.2625, 0, 0.25], ["Sb", "6g", 0.6043, 0, 0.25], ["As", "2b", 0, 0, 0]], "relaxed_in": "r²SCAN", "starting_structure": "a calculated one from the Materials Project"}, "ground_state": {"method": "r²SCAN", "program": "dft", "energy_above_hull_meV_per_atom": 23, "magnetic_order": "none"}, "notes_on_the_results": {"notes": ["The values aren't for the structure given, but for the one to which it relaxes again in PBEsol without spin–orbit coupling, where its volume is 3.2% smaller.", "In μΩ cm, the resistivity is 1207 times the transport coupling, λ_tr, over the square of the plasma energy in eV, times 0.96 for how fully 300 K excites the phonons, and times 0.95 for the rest: the current favours the states that scatter least, and the bands change within kT of the Fermi level. The rise with temperature and the value at 77 K are by Ziman's formula, which at 77 K lay 10 to 80% above the full Boltzmann equation in our tests.", "The wire is a square one along c, the best of three directions at right angles, whose walls scatter every electron diffusely. Wires in other directions may differ: in our two tests on cubic metals, they gave up to 7% more in NiAl, and about twice as much in ReO₃.", "The mean free path isn't scaled to the converged plasma energy, and its convergence with the mesh for the Fermi surface wasn't checked. With an eighth of the points on the mesh for the Fermi surface, the resistivity comes out within 1%, and the wire's differs by under 1%. The density of states on the mesh for the Fermi surface is 4% above the converged one, so λ is probably about as much too high. The figure that is given for the states at the Fermi level is the converged one, and not the mesh's. The phonons' own mesh wasn't refined."]}, "run_times": {"this_property": ["PBEsol single point, 2 runs (18 atoms): 11 s (36 k-points) and 23 s (324 k-points) on 4 vCPUs (AMD EPYC).", "PBEsol relaxation (18 atoms, 175 k-points, 6 steps): 14 s on 16 vCPUs (AMD EPYC).", "PBEsol+SOC DFPT electron–phonon coupling with its ground state, Boltzmann resistivity and Eliashberg equations (18 atoms, 6×6×6 k-mesh, 2×2×2 q-mesh, 14×14×14 fine k- and q-mesh): 1.8 h on 60 vCPUs (Intel Xeon).", "Together these used 106 vCPU-hours."]}}